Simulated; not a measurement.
{"step": "Si• + H₂S → Si–SH + H", "site": "a dangling bond on Si, backed by three Si (a centre of the Pb family)", "place": "0.9 Å into the Si₀.₇₅Ge₀.₂₅ from interface 1, strained Si₀.₇₅Ge₀.₂₅(110) under SiO₂", "stack": "SiO₂ on strained Si₀.₇₅Ge₀.₂₅(110)", "series": ["a molecule that passivates one dangling bond and frees an H atom (at H121, a dangling bond on Si, backed by three Si (a centre of the Pb family)) in a stack of SiO₂ on strained Si₀.₇₅Ge₀.₂₅(110), by the molecule", "the step X• + H₂S → X–SH + H (X is the site's own atom), at the dangling bonds in a stack of SiO₂ on strained Si₀.₇₅Ge₀.₂₅(110)", "X• + H₂S → X–SH + H (X is the site's own atom), at the dangling bond that H121 leaves in a stack of SiO₂ on Si(110), and in stacks of the same bonding, by the channel's share of Ge"], "model": "The clean cell has 231 atoms and is 10.9 × 11.5 Å in the plane. It repeats 19 Å of Si₀.₇₅Ge₀.₂₅ and 12 Å of amorphous SiO₂, with no vacuum. In the plane the Si₀.₇₅Ge₀.₂₅ has r²SCAN's lattice constant of Si (a = 5.444 Å). The alloy has its share of Ge in each plane, at random, but its atoms that bond to the film's anions are all Si, and so are those that bear H. Its band edges are those of a 16-atom cell, which in r²SCAN lay within 0.06 eV (about 10% of the gap) of the mean of six random 64-atom ones. The film is one small, fully bonded network of about 2.3 g/cm³, which stands in for the glass. The channel's atoms with one, two and three bonds to O number 10, 1 and 0 at interface 1, and 10, 0 and 0 at interface 2. The cell has the bonds of a model of SiO₂ on Si(110). That is one of 48 networks that were annealed by switching bonds under a model of springs, with six H atoms on chosen sorts of site. The learned potential PET-MAD relaxed the lowest, and r²SCAN chose among eight for a low energy, a clean gap, a small field in the channel and a usual density. The cell was aged until 47 anneals and pushes with PET-MAD proposed nothing that r²SCAN put 0.01 eV lower. r²SCAN then relaxed its atoms and its period. A real interface has many local structures, and this is only one.", "method": "Plane-wave PAW DFT in our DFT code, with waves that fade out about a cutoff of 510 eV and end at 561, the one k-point (¼, ¼, ¼) and 0.01 eV of Gaussian smearing. A model of springs sketched routes for this step, with its possible partners and the sides from which they meet. PET-MAD and another learned potential followed those, and proposed 8 routes. The meta-GGA r²SCAN took a single point at each one's top, and relaxed the ends of each, with all atoms free in a fixed lattice. It ran a climbing-image nudged elastic band of five inner images on 3 of them, and the one with about the lowest top is given, with a preference for the named bonds and for low ends. The screened hybrid HSE06 then relaxed that route's ends and band again. The values in the double range-separated hybrid HISS and the long-range corrected hybrid LC-ωPBE are single points on HSE06's structures. The values in r²SCAN+rVV10 and the GGA RPBE are single points on r²SCAN's structures. The periodic images of each stage's fitted dipole are removed by this study's own model of layered dielectrics. Every functional's start, top and end were solved with a search for lower electronic states. This is one step at one site of one model, and another mechanism can be lower. The energies have no vibrations, tunnelling or temperature.", "known_errors": "Against 10 measured activation energies of H₂'s reaction with dangling bonds and of the H's loss, with zero-point terms, HSE06 was 0.35 eV off on average (16% of their size). That missed our marks, but beat predicting no change between like cases. The others' mean misses were: HISS 0.36 eV (17%), r²SCAN 0.39 eV (18%). At the Si and Ge of a channel, its barriers counted from H₂ in the gas were on average 0.33 eV too low (21%), and its energies to free an H atom 0.48 eV too high (18%). Some of the measured barriers count from H₂ dissolved in the oxide, which could move that first error by 0.1 eV (6%) either way. Those are all in Si, SiGe, SiC or SiO₂, and no other material's, passivant's or step's energy was checked. In 162 cases drawn at random, a wider search from another seed found a top over 0.1 eV lower in r²SCAN for 11, by up to 1.05 eV (65% of its barrier). In 124 cases, VASP's r²SCAN barrier on the same structures differed by 0.01 eV on average (0.9%). A site alone was relaxed once from the clean stack's structure, with no search for lower forms. ", "notes": ["In HSE06 and r²SCAN the step between the relaxed ends differs from its name, as Si110–S232 is bonded at both ends.", "In HSE06 and r²SCAN the H that is given off ends bonded to Si109, and not as a free atom.", "In r²SCAN another route's end, with the products placed otherwise, lies 0.41 eV under this one's, so the barrier from there is that much higher.", "In HSE06, HISS, LC-ωPBE, r²SCAN, r²SCAN+rVV10 and RPBE the start has an electron in the stack's own bands, or on atoms further from the site. Its energy then may depend on this thin cell, so no barrier or reaction energy uses it."], "conventions": "The reaction energy is the end's less the start's. Each is this route's own local minimum, with the reactants or the products side by side, and their lowest form can lie well under it. Atoms keep their numbers in the clean stack, but for added ones and the site's own H, which follow those, and z runs across the layers. Each near atom is given in one periodic image, so a bond may cross the cell's edge. An IAO charge is an atom's charge in our DFT code's intrinsic atomic orbitals.", "bonds_in_HSE06": {"broken": ["Si109–Si118", "S232–H234"], "formed": ["Si109–H234"]}, "reverse_barrier_eV": {"HSE06": 0.49, "HISS": 0.66, "LC-ωPBE": 0.86, "r²SCAN": 0.5, "r²SCAN+rVV10": 0.49, "RPBE": 0.33}, "eV over the neutral dangling bond alone and H₂S in the gas": {"top": {"HSE06": 1.2, "HISS": 1.31, "LC-ωPBE": 1.5, "r²SCAN": 0.91, "r²SCAN+rVV10": 0.57, "RPBE": 1.65}, "end": {"HSE06": 0.71, "HISS": 0.64, "LC-ωPBE": 0.64, "r²SCAN": 0.41, "r²SCAN+rVV10": 0.08, "RPBE": 1.31}}, "paths": {"HSE06": {"distance_along_it_angstrom": [0.0, 0.87, 1.71, 2.41, 3.0, 3.77, 4.4], "uncorrected_energy_eV": [0.0, 0.09, 0.33, 0.13, 0.01, -0.11, -0.17], "lengths_angstrom": {"Si109–Si118": [2.34, 2.33, 2.37, 2.43, 2.45, 2.69, 2.94], "Si109–H234": [2.91, 2.74, 2.24, 1.6, 1.55, 1.51, 1.5], "S232–H234": [1.37, 1.35, 1.52, 2.2, 2.43, 2.39, 2.35]}}, "r²SCAN": {"distance_along_it_angstrom": [0.0, 0.87, 1.65, 2.3, 2.94, 3.69, 4.38], "uncorrected_energy_eV": [0.0, 0.09, 0.27, 0.04, -0.1, -0.19, -0.24], "lengths_angstrom": {"Si109–Si118": [2.34, 2.33, 2.36, 2.44, 2.46, 2.57, 2.9], "Si109–H234": [2.92, 2.74, 2.27, 1.61, 1.54, 1.52, 1.5], "S232–H234": [1.37, 1.36, 1.5, 2.13, 2.46, 2.44, 2.37]}}}, "hydrogen's_vibrations_in_r²SCAN": {"moving_atoms_with_all_others_held": ["H234"], "harmonic_modes_per_cm": {"start": [648, 957, 2281], "top": [513, 795, 893], "end": [655, 888, 2084]}, "note": "The top's unstable mode needs atoms that are held here, so it isn't among these, and the top's zero-point term keeps a mode too many.", "zero_point_energy_to_add_eV": {"barrier": {"H": -0.104, "D": -0.074}, "reverse_barrier": {"H": -0.088, "D": -0.063}, "reaction_energy": {"H": -0.016, "D": -0.011}}}, "rates": {"about": "Estimates as (kT/h) exp(−barrier/kT), with any zero-point term above, and with no entropy or tunnelling. They are for atoms that already lie as at that end, so the supply of a reactant isn't in them. A barrier under 0.15 eV has none, nor has a path with no top between its ends, or an end that is held or that lies over a dip. The isotope ratio is from the harmonic partition functions of the modes above. An error of 0.1 eV is a factor of 18 at 125 °C, and of 6 at 400 °C.", "reverse at 125 °C": {"log10_per_second": {"HSE06": 7.8, "HISS": 5.7, "LC-ωPBE": 3.1, "r²SCAN": 7.7, "r²SCAN+rVV10": 7.8, "RPBE": 9.9}, "spread_in_decades": 6.8, "rate_over_that_with_D_for_every_moving_H": 1.9}, "reverse at 400 °C": {"log10_per_second": {"HSE06": 10.1, "HISS": 8.9, "LC-ωPBE": 7.4, "r²SCAN": 10.1, "r²SCAN+rVV10": 10.1, "RPBE": 11.3}, "spread_in_decades": 3.9, "rate_over_that_with_D_for_every_moving_H": 1.3}}, "electrons_in_HSE06": {"gap of Si₀.₇₅Ge₀.₂₅, eV": 0.9, "start": {"iao_charges": {"S232": 0.14, "H233": 0.16, "H234": 0.16, "Si110": 0.06}, "hirshfeld_spins": {"Si115": 0.03, "Si93": 0.02, "Si102": 0.02, "Si108": 0.02}}, "top": {"iao_charges": {"S232": 0.08, "H233": 0.14, "H234": 0.0, "Si110": 0.08}, "hirshfeld_spins": {"S232": 0.17, "Si109": 0.13, "H234": 0.11, "Si100": 0.06}, "localised orbitals over the valence edge of Si₀.₇₅Ge₀.₂₅": [{"eV": 0.94, "spin": "up", "filling": 1.0, "largest_shares": {"H234": 0.17, "S232": 0.14, "Si109": 0.08, "Si100": 0.05}}]}, "end": {"iao_charges": {"S232": -0.26, "H233": 0.12, "H234": -0.15, "Si110": 0.13}, "hirshfeld_spins": {"Si118": 0.39, "Si109": 0.1, "Si107": 0.06}}}, "ends_in_HSE06": {"start": [{"atom": "S232", "bonds_angstrom": {"H233": 1.346, "H234": 1.366, "Si110": 2.263}, "bond_angles_degrees": [95.0, 97.5, 104.0]}, {"atom": "H233", "bonds_angstrom": {"S232": 1.346}}, {"atom": "H234", "bonds_angstrom": {"S232": 1.366}}, {"atom": "Si110", "bonds_angstrom": {"S232": 2.263, "Si99": 2.333, "Si120": 2.335, "Si111": 2.342}, "bond_angles_degrees": [95.8, 101.0, 108.7, 115.2, 115.3, 117.2]}], "end": [{"atom": "S232", "bonds_angstrom": {"H233": 1.348, "Si110": 2.138}, "bond_angles_degrees": [91.3]}, {"atom": "H233", "bonds_angstrom": {"S232": 1.348}}, {"atom": "H234", "bonds_angstrom": {"Si109": 1.498}}, {"atom": "Si110", "bonds_angstrom": {"S232": 2.138, "Si120": 2.325, "Si111": 2.325, "Si99": 2.356}, "bond_angles_degrees": [98.9, 103.0, 110.6, 111.3, 116.1, 116.4]}]}, "near_atoms_in_HSE06_angstrom": {"start": {"H234": [0.44, -0.18, 0.8], "S232": [1.52, 0.64, 0.95], "H233": [2.27, -0.28, 1.6], "Si109": [-1.77, -1.37, -0.69], "O197": [-0.83, -1.54, 0.69], "Si110": [2.58, 0.51, -1.04], "O186": [-0.68, 2.71, 0.59], "Si100": [-0.39, -1.37, -2.6], "Si99": [0.99, 0.53, -2.75], "Si112": [-2.94, 0.7, -0.75], "Si119": [-1.54, 2.57, -0.84], "Si154": [0.03, -2.54, 1.66], "O227": [1.39, -2.9, 0.85], "O222": [0.24, -1.67, 3.01], "Si157": [0.18, 3.71, 1.55], "O223": [1.24, 0.51, 3.81], "O182": [0.64, 2.93, 2.88], "Si111": [3.77, -1.49, -0.8], "Si156": [0.26, -0.67, 4.29], "Si118": [-3.22, -3.21, -0.75], "Si120": [3.79, 2.5, -0.79], "Si136": [1.52, 2.11, 3.93], "O170": [4.63, -1.46, 0.61], "O179": [4.65, 2.4, 0.62], "O229": [3.11, 2.34, 3.7], "Si102": [5.07, -1.39, -2.72], "O180": [4.76, 0.37, 4.09]}, "top, those over 0.1 Å from the start": {"H234": [0.0, 0.0, 0.0], "S232": [1.2, 0.5, 0.79], "H233": [1.56, -0.73, 1.18], "Si109": [-1.7, -1.33, -0.59], "O197": [-1.09, -1.87, 0.86], "Si154": [0.0, -2.65, 1.76], "O182": [0.7, 2.86, 2.81]}, "end, those over 0.1 Å from the start": {"H234": [-0.37, 0.15, -0.14], "S232": [1.63, 0.4, 1.07], "H233": [2.83, 0.35, 1.67], "Si109": [-1.35, -0.93, -0.49], "O197": [-1.12, -1.99, 0.75], "Si110": [2.52, 0.51, -0.86], "O186": [-0.77, 2.65, 0.58], "Si112": [-3.05, 0.7, -0.77], "Si154": [0.01, -2.64, 1.72], "Si157": [0.12, 3.62, 1.53]}}, "other_routes_in_r²SCAN": ["Its top lies 0.02 eV over the given one's, and in it Si110–S232 doesn't change as named.", "Its top lies 0.07 eV over the given one's, and in it Si110–S232 doesn't change as named."], "run_times": ["r²SCAN relaxation in our DFT code (231 atoms): 51 s on 16 vCPUs (AMD EPYC).", "r²SCAN single point with a search for lower states in our DFT code, 2 runs (230 to 231 atoms): 155 to 183 s each on 16 vCPUs (AMD EPYC).", "sketches of the reaction's routes from a model of springs: 6 s on 2 vCPUs (Intel Xeon).", "searches for saddles and their ends with a learned potential, and not DFT (233 atoms): 49 s on one shared H100.", "r²SCAN single point in our DFT code, 8 runs (233 atoms): 66 to 225 s each on 16 vCPUs (AMD EPYC, AMD EPYC 9755, Intel Xeon, Intel Xeon 6975P-C).", "r²SCAN relaxation of a reaction's end in our DFT code, 17 runs (230 to 233 atoms): 119 to 800 s each on 16 vCPUs (AMD EPYC, Intel Xeon).", "search of the reaction's routes with the learned potential PET-MAD (233 atoms): 825 s on 16 vCPUs (AMD EPYC).", "r²SCAN elastic band in our DFT code, 3 runs (233 atoms): 1,689 to 2,602 s each on 32 vCPUs (AMD EPYC, Intel Xeon).", "r²SCAN single point with a search for lower states in our DFT code, 3 runs (233 atoms): 13 to 15 s each on one H100.", "HSE06 relaxation in our DFT code (231 atoms): 279 s on 16 vCPUs (AMD EPYC).", "HSE06 single point with a search for lower states in our DFT code, 2 runs (230 to 231 atoms): 31 to 41 s each on one H200.", "HSE06 relaxation of a reaction's end in our DFT code, 2 runs (233 atoms): 22 to 24 s each on one H100.", "HSE06 elastic band in our DFT code (233 atoms): 239 s on one H100.", "HSE06 single point with a search for lower states in our DFT code, 3 runs (233 atoms): 37 to 43 s each on one H100.", "HSE06 relaxation of a reaction's end in our DFT code (230 atoms): 20 s on one H200.", "HISS single point with a search for lower states in our DFT code, 3 runs (233 atoms): 48 to 56 s each on one H100.", "HISS single point with a search for lower states in our DFT code, 2 runs (230 to 231 atoms): 47 to 48 s each on one H200.", "RPBE single point with a search for lower states in our DFT code, 3 runs (233 atoms): 12 to 13 s each on one H100.", "RPBE single point with a search for lower states in our DFT code, 2 runs (230 to 231 atoms): 116 to 239 s each on 16 vCPUs (AMD EPYC, Intel Xeon).", "r²SCAN+rVV10 single point with a search for lower states in our DFT code, 3 runs (233 atoms): 14 to 16 s each on one H100.", "r²SCAN+rVV10 single point with a search for lower states in our DFT code, 2 runs (230 to 231 atoms): 125 to 337 s each on 16 vCPUs (AMD EPYC, Intel Xeon).", "LC-ωPBE single point with a search for lower states in our DFT code, 3 runs (233 atoms): 74 to 132 s each on one H100.", "LC-ωPBE single point with a search for lower states in our DFT code, 2 runs (230 to 231 atoms): 66 to 74 s each on one H200.", "r²SCAN displacements of hydrogen in our DFT code, 3 runs (233 atoms): 461 to 519 s each on 16 vCPUs (Intel Xeon 6975P-C)."]}